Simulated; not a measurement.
{"formula": "ZrCr2", "space_group": "Fd-3m", "property": "relaxed structure and ground state", "method": {"name": "RPBE", "program": "dft", "in_general": "The crystal is relaxed with density functional theory in a plane-wave PAW code, using RPBE, a GGA functional, with spin. DFT starts from a learned potential's guess (PET-MAD or PET-OMat) where that lies near the starting structure, and from the starting structure too where the guess goes far. A few collinear magnetic orders are tried wherever a moment survives, and the relaxation keeps the starting symmetry unless such an order lowers it. All this is at 0 K, for perfectly ordered crystals, without zero-point energy, spin–orbit coupling, a Hubbard U or long-range dispersion forces."}, "values": {"volume_Å3_per_atom": 15.46, "density_g_per_cm3": 6.99, "formation_energy_eV_per_atom": -0.028, "band_gap_eV": 0.0, "magnetic_order": "none"}, "structure": {"origin_choice": 2, "cell": {"a": 7.186}, "sites": [["Zr", "8a", 0.125, 0.125, 0.125], ["Cr", "16d", 0.5, 0.5, 0.5]], "relaxed_in": "RPBE", "starting_structure": "a measured one from the Crystallography Open Database", "before_relaxation": {"space_group": "Fd-3m", "origin_choice": 2, "cell": {"a": 7.215}, "sites": [["Zr", "8a", 0.125, 0.125, 0.125], ["Cr", "16d", 0.5, 0.5, 0.5]]}}, "measured": ["Measured at an unlisted temperature: a = 7.215 Å (Doklady Akademii Nauk SSSR 161, 1378, 1965; COD 1524738). The relaxed volume is 1.2% smaller."], "notes_on_the_results": {"notes": ["Relaxed ZrCr₂: space group Fd-3m, 6 atoms in the primitive cell, 15.46 Å³ per atom, 6.99 g/cm³", "Neighbours: Zr has 12 Cr at 2.98 Å and 4 Zr at 3.11 Å. Cr has 6 Cr at 2.54 Å and 6 Zr at 2.98 Å [icosahedron].", "Formation energy: −0.028 eV per atom, from hcp Zr (space group P6_3/mmc) and antiferromagnetic bcc Cr (space group Im-3m).", "Magnetism: no moments. No lower state came from starting with parallel or opposed spins.", "Band gap (RPBE): none, so it is a metal. The density of states at the Fermi level, averaged over about 0.1 eV, is 0.61 per eV per atom."]}, "run_times": {"this_calculation": ["RPBE single point, 17 runs: from 4 s (6 atoms, 7×7×7 k-mesh, spin-polarised, light settings) to 69 s (12 atoms, 216 k-points, spin-polarised, light settings) on 4 vCPUs (Intel Xeon), summing to 5.8 min.", "RPBE relaxation, 3 runs (6 atoms): from 6 s (432 k-points, 5 steps) to 25 s (7×7×7 k-mesh, spin-polarised, 6 steps) on 4 vCPUs (Intel Xeon), summing to 53 s.", "RPBE single point (12 atoms, 256 k-points, spin-polarised, light settings): 47 s on 4 vCPUs (Intel Xeon).", "RPBE single point with band energies (6 atoms, 8×8×8 k-mesh, bands at 96 k-points): 6 s on 4 vCPUs (Intel Xeon).", "Together these used 30 vCPU-minutes."]}}